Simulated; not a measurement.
{"formula": "Np2Ir3Zn", "space_group": "R-3m", "property": "Mössbauer parameters", "of": {"nucleus": "193Ir"}, "method": {"name": "r²SCAN", "program": "dft", "known_error": "These runs use the DFT code's usual PAW data, as the ground state did."}, "notes": ["The hyperfine field rests on the calculated magnetic order, leaves out its orbital and dipolar parts, which can be as large, and isn't given as a value. It has hardly been tested at this nucleus, and may be several times off.", "Spin–orbit coupling is left out, which can move the gradients at and beside Np and Ir. In our tests it moved some heavy elements' by next to nothing, and Bi's in Bi₂Se₃ by over half.", "The gradients are those of the magnetic state, whose order, uneven filling of the orbitals or slight distortion can give a site a gradient or an asymmetry that the structure's symmetry forbids.", "Where the asymmetry is near 1, the signs and Vzz's axis say little.", "The remaining notes are on the crystal's structure and ground state.", "A partly filled 5f shell has several states in r²SCAN, and a calculation can end in one that is up to 0.1 eV per atom above the lowest, with another gap and another ranking of the magnetic orders. In our tests, r²SCAN's volumes for metals with moments on uranium, plutonium or americium ran from 6% too small to 15% too large.", "The ground state's moments on neptunium are the spins alone, without the orbital moments that spin–orbit coupling brings. The real moments on neptunium, and their order, may be quite different, and in many such metals they vanish.", "DFT can miss strong correlation in the 5f bands of neptunium, so the real states at the Fermi level may be quite different.", "r²SCAN can give a metal moments that are too large, or that the real one lacks, and can choose the wrong order."], "structure": {"cell": {"a": 5.533, "c": 12.143}, "sites": [["Np", "6c", 0, 0, 0.3736], ["Ir", "9d", 0.5, 0, 0.5], ["Zn", "3a", 0, 0, 0]], "relaxed_in": "r²SCAN", "starting_structure": "a calculated one from the Alexandria database"}, "values": {"sites": {"Ir": {"isomer_shift_mm_per_s": 0.84, "quadrupole_splitting_mm_per_s": 4.59, "Vzz_1e21_V_per_m2": 26.3, "asymmetry": 0.93, "Vzz_axis": "at 51° to its shortest bond (to Zn)", "contact_hyperfine_field_T": null}}}, "ground_state": {"method": "r²SCAN", "program": "dft", "energy_above_hull_meV_per_atom": 0, "magnetic_order": "ferromagnetic"}, "notes_on_the_results": {"notes": ["The parameters are for atoms at rest. Velocities are for the γ ray of 73 keV. The splitting has the sign of eQVzz, for the ground level's tabulated quadrupole moment Q of +751 mb (Stone, IAEA, INDC(NDS)-0833, 2021).", "At Ir the calculation gives a contact hyperfine field of −35.2 T, counted as positive along the crystal's net spin moment.", "By Löwdin's projections in the DFT code, Ir's d orbitals hold 8.01 electrons, and dxy + dx²−y² − (dxz + dyz)/2 − dz² is −0.11, with z along the axis of Vzz. These counts move charge from anions to cations, so they compare only between sites with like neighbours, and to about 0.03 electron. A positive imbalance makes Vzz more positive, but uneven p orbitals, which aren't counted, often outweigh it.", "The isomer shift is against Ir metal, from the density at the nucleus by a straight line that is fitted to the measured shifts of 7 sites. So few sites make the known error itself unsure, and five of them are complex ions, which we calculated in salts of our own choice."]}, "run_times": {"this_property": ["r²SCAN single point with electric field gradients (6 atoms, 16×16×16 k-mesh, spin-polarised): 45 s on 16 vCPUs (Intel Xeon).", "r²SCAN single point with electric field gradients on a coarser k-mesh as a check (6 atoms, 13×13×13 k-mesh, spin-polarised): 5.1 min on 4 vCPUs (Intel Xeon).", "r²SCAN single point (6 atoms, 1,024 k-points, spin-polarised): 2.2 min on 4 vCPUs (Intel Xeon).", "Together these used 41 vCPU-minutes."]}}